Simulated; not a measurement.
{"title": "A matched pair for the selective deposition of HfO₂: Hf(NMe₂)₄, with FC₆H₄NH₂ as the inhibitor, on W(110) and on Si₃N₄", "precursor": "Hf(NMe₂)₄ [tetrakis(dimethylamido)hafnium]", "inhibitor": "FC₆H₄NH₂ [4-fluoroaniline]", "series": ["Selective deposition: Hf(NMe₂)₄ [tetrakis(dimethylamido)hafnium], after each inhibitor, on two surfaces. The first is bare W(110), and the second is amorphous Si₃N₄ with 4.3 NH₂ and 4.3 NH per nm²"], "method": "Plane-wave PAW DFT, on periodic slabs. Learned potentials quenched any glass and proposed the poses and paths, and r²SCAN+rVV10 refined the lowest, so it gives the structures, bond lengths and charges. The other functionals' energies are single points on those structures, with hybrids only where the slab has a gap. A lower pose or path may exist, and only a few sorts of first reaction were searched. On a layer those were up to three sorts at what is left of the surface, and one attack on the inhibitor.", "known_errors": "Such calculations failed our test of whether they predict a measured selectivity. A kinetic rule, which we fixed beforehand, turned their energies into a call of growth on one surface, on the other, or with no selectivity. It was right for 22 of 50 published cases (44%), where always saying “no selectivity” is right for 25. Of the 25 selective cases it got 6 and had 3 backwards, and it called 9 of the other 25 selective. Where all the functionals agreed it was right for 19 of 38. On 24 further cases it got 11, as does that same guess. This tests the slabs, the energies and that rule together, and says nothing of any one energy's accuracy. The simpler comparisons of rates that are given here weren't tested themselves, and neither they nor the methods' agreement should be read as a forecast of whether or where a film grows. Each surface is one small, ideal patch, which is taken to stay as it is. A rate is that of the most reactive site that was found, however scarce, so a face with few such sites can seem as reactive as one with many. Steps, grain boundaries, dirt, later reactions, the precursor's decomposition in the gas and the growth of nuclei are left out, so a ratio of first steps' rates isn't a film's selectivity. This method's transition states missed our check against measurements: r²SCAN+rVV10 put 18 of 19, mostly of small molecules on silicon and metals, lower against the gas than experiments do, and was off by 0.38 eV on average (76% of their mean size, or 3.7 decades in a rate at 250 °C), and rev-vdW-DF2 by 0.30 eV (59%). A second check judged r²SCAN+rVV10's mean errors by pass marks that we fixed beforehand. Its measurements are mostly of small molecules, and its desorptions mostly of weakly bound ones, near 200 K. The 55 free-energy barriers to desorption from metals were 22% off, mostly too high, which passes, but is no better than guessing one value for all (rev-vdW-DF2 was 30% off, mostly too low, and misses). Without Au and Ag r²SCAN+rVV10's error is 32%, which would miss. The 31 on bare oxides and graphite were 18% off, which passes (rev-vdW-DF2 was 29% off, and misses). The 20 prefactors of desorption were 1.5 decades off, mostly too high, which only just passes, but is no better than guessing one value for all. The 16 free-energy barriers to a first reaction on metals were 26% off, mostly too low, which misses (rev-vdW-DF2 was 26% off, mostly too low, and misses). The 14 free-energy barriers to a layer's decomposition on metals were 51% off, mostly too high, which misses, and is no better than guessing one value for all (rev-vdW-DF2 was 50% off, and misses). The worst was four times too high, in a perfect layer that left its fragments no free site, and 3 more layers gave no value. The 10 chances that a precursor reacts at a collision were 4.2 decades off, too high in 8, which misses, and is no better than guessing one value for all (rev-vdW-DF2 was 4.0 decades off, too high in 8, and misses). About half of those references are our estimates from the dose that saturates a face, whereas the calculation is for its best site. The 12 chances that H₂ or CH₄ reacts at a collision with a metal were 1.6 decades off, too high in 12, which passes (rev-vdW-DF2 was 1.0 decades off, too high in 10, and passes). The 43 full layers' densities were 27% off, which misses. On metals the outcome was right for 42 of 43 molecules that react on heating, and 18 of 27 that leave whole, which misses. Another 5 of its slowest cases hadn't ended. No rate was checked for a precursor of Mo, Ru or Hf, on a native oxide, or for any precursor on a layer. The Si₃N₄ slab isn't in its lowest form. The values here count from the slab as it was prepared, unless they say otherwise.", "definitions": "Energies are electronic ones, in eV, with no zero-point term. A binding energy, a top and a reaction energy count from the surface and the molecule apart, and are negative where they lie lower. A reaction's top is its highest saddle, or what stands in for one, and its products may lie higher still. Its barrier is that top above the whole molecule's bound state, as it's given. No barrier was searched between that state and the gas or a path's start, so the desorption barrier is taken as the binding's size. A reaction's values are those of the site where its path was followed, and its product may lie lower at another. A table of the fastest reaction's rates takes each method's own fastest at each temperature. But on a layer each reaction's way in from the gas was followed too, and gives the top where it's the harder step. A star marks what is bound to the surface, and ·H a molecule or ligand that has taken up a hydrogen.", "rates": {"about": "Rates are by transition-state theory, from each named method's energies on r²SCAN+rVV10's structures, with a value for each temperature. The spread is the range of the methods' logarithms. rev-vdW-DF2 and optB88-vdW are close kin, so their agreement shows little. Gases are ideal, with their translation, rigid rotation, symmetry number and spin. Calculated vibrations are r²SCAN+rVV10's harmonic ones, of the whole molecule and of the surface's light atoms that it engages. A small imaginary one counts as real, and any under 50 cm⁻¹ is raised to that. Estimated vibrations come from a rule of ours, which turns a gas's rigid motions into soft vibrations and is fitted to calculated ones, so their prefactors are only typical ones. On 919 calculated states, most of them outside that fit, it misses the free energy's thermal part by 12% on average (about 13-fold in a rate at 280 °C), and by far more with bulky ligands, so it's shifted to match a like calculated state where there is one. For a bulky precursor that is bonded or reacting on an insulator's layer, that shift instead comes from fits of ours to how tightly its structure is held, made on about 4,000 calculated states. With each face left out in turn, they miss those states' thermal part by 5% on average (about threefold in a rate at 250 °C). They're less sure in the most crowded states, and at a top that is no saddle. On a conductor's layer the same fits are used, and are less sure, since they were made on insulators. They're corrected there by half of their mean miss on the clean face, for that precursor or else for others. Every site is taken to cover 0.2 nm², to match the calculated one, to ignore its neighbours and to trap each molecule that strikes it while it's empty. Desorption follows from that by detailed balance. “At once” marks a constant over kT/h, about 10¹³ s⁻¹, where this theory fails and no spread is given. A reaction's rate is how fast an unreacted site is converted for good, if that were its only reaction. A product can fall back until its by-product leaves, or until a further step uses it up, which is assumed to take a second. Only the time that a site spends unreacted is counted, so a rate can exceed that step's. An H atom that splits off an arriving molecule on a metal is assumed not to return. The rate includes the wait for a molecule, so it can't exceed the collisions, and methods that all reach that limit may still differ on the barrier. Tunnelling, other conformers and a weakly bound molecule's free gliding are left out, so the spread isn't the whole error. These are single steps on an ideal face, and not rates of growth.", "celsius": [150, 250, 350], "pressures_Pa": {"precursor": 10, "inhibitor": 100}}, "surfaces": {"W(110)": {"is": "bare W(110)", "work_function_eV": {"r²SCAN+rVV10": 4.99}}, "Si₃N₄": {"is": "amorphous Si₃N₄ with 4.3 NH₂ and 4.3 NH per nm²", "note": "This is one patch of 1.2 nm² of one glass, whose sites differ from each other and from other patches'. Its top has tetrahedra that share an edge, which may be unusually reactive.", "slab's_band_edges_from_the_vacuum_eV": {"r²SCAN+rVV10": {"highest_filled": -4.53, "lowest_empty": -0.76}, "HSE06-D3(BJ)": {"highest_filled": -5.15, "lowest_empty": -0.75}}}}, "precursor_on_the_clean_surfaces": {"W(110)": {"cell": "1.13 nm², 64 atoms before the gas, 3×3 k-points and 510 eV", "whole_molecule": {"held_by": "3 bonds between its Hf and the face's W and 3 bonds between its N and the face's W", "shortest_distances_Å": {"its Hf to the face's W": 2.97, "its N to the face's W": 2.3}, "its_most_stretched_bond": "Hf–N, by 7%", "bader_charge_of_the_bound_molecule_e": -0.37, "binding_energy_eV": {"r²SCAN+rVV10": -4.02, "rev-vdW-DF2": -3.41, "optB88-vdW": -3.36, "spread": "0.66 eV (16%)"}, "vibrations": "calculated", "desorption": {"log10_prefactor_per_second_at_250_C": 23.8, "log10_rate_constant_per_second": {"r²SCAN+rVV10": [-23.7, -14.6, -8.5], "rev-vdW-DF2": [-16.6, -8.8, -3.6], "optB88-vdW": [-15.9, -8.3, -3.2], "spread": [7.8, 6.3, 5.3]}}}, "fastest_reaction_by_r²SCAN+rVV10_at_250_C": {"equation": "Hf(NMe₂)₄ → C₈H₂₃HfN₄* + H*, by C–H scission", "sort": "scission of one of its C–H bonds", "lengths_at_its_top_Å": {"C–H, parting": 1.48}, "bader_charge_of_the_gas's_atoms_at_its_end_e": -1.24, "barrier_eV": {"r²SCAN+rVV10": 0.4, "rev-vdW-DF2": 0.37, "optB88-vdW": 0.44, "spread": "0.07 eV (18%)"}, "top_eV": {"r²SCAN+rVV10": -3.62, "rev-vdW-DF2": -3.04, "optB88-vdW": -2.92, "spread": "0.70 eV (19%)"}, "reaction_energy_eV": {"r²SCAN+rVV10": -4.89, "rev-vdW-DF2": -4.13, "optB88-vdW": -3.96, "spread": "0.93 eV (19%)"}, "vibrations": "calculated", "log10_prefactor_per_second_at_250_C": 13.2}, "log10_rate_of_the_fastest_reaction_per_site_per_second": {"r²SCAN+rVV10": [4.1, 4.1, 4.0], "rev-vdW-DF2": [4.1, 4.1, 4.0], "optB88-vdW": [4.1, 4.1, 4.0], "spread": [0.0, 0.0, 0.0]}, "other_reactions": [{"equation": "Hf(NMe₂)₄ → Hf(NMe₂)₃* + NMe₂*", "doubts": ["Some of these results are doubtful; see the notes after them."], "r²SCAN+rVV10": {"top_eV": -3.58, "reaction_energy_eV": -4.24}, "notes_on_the_results": {"doubts": ["At 250 °C its product mostly falls back.", "One of its bonds parts where no saddle was located, so its saddle is that of another stage."]}}]}, "Si₃N₄": {"cell": "1.16 nm², 105 atoms before the gas, 1×1 k-points and 510 eV", "doubts": ["Some of these results are doubtful; see the notes after them."], "whole_molecule": {"held_by": "1 bond between its N and the face's Si and 2 bonds between its Hf and the face's N", "shortest_distances_Å": {"its N to the face's Si": 1.94, "its Hf to the face's N": 2.43}, "its_most_stretched_bond": "Hf–N, by 20%", "bader_charge_of_the_bound_molecule_e": -0.08, "binding_energy_eV": {"r²SCAN+rVV10": -1.25, "rev-vdW-DF2": -0.98, "optB88-vdW": -1.29, "HSE06-D3(BJ)": -1.34, "ωB97M-V": -1.46, "spread": "0.48 eV (38%)"}, "vibrations": "calculated", "desorption": {"log10_prefactor_per_second_at_250_C": 23.6, "log10_rate_constant_per_second": {"r²SCAN+rVV10": [10.5, 13.0, "at once"], "rev-vdW-DF2": ["at once", "at once", "at once"], "optB88-vdW": [9.9, 12.6, "at once"], "HSE06-D3(BJ)": [9.3, 12.1, "at once"], "ωB97M-V": [7.9, 10.9, 13.0]}}}, "fastest_reaction_by_r²SCAN+rVV10_at_250_C": {"equation": "N–H* + Hf(NMe₂)₄ → N–Hf(NMe₂)₃* + HNMe₂", "doubts": ["Some of these results are doubtful; see the notes after them."], "sort": "exchange of its NMe₂ with the face's N–H", "lengths_at_its_top_Å": {"N–H, parting": 1.32, "H–N, forming": 1.27, "Hf–N, forming": 2.56}, "barrier_eV": {"r²SCAN+rVV10": 0.34, "rev-vdW-DF2": 0.35, "optB88-vdW": 0.35, "HSE06-D3(BJ)": 0.41, "ωB97M-V": 0.47, "spread": "0.13 eV (38%)"}, "top_eV": {"r²SCAN+rVV10": -0.91, "rev-vdW-DF2": -0.63, "optB88-vdW": -0.94, "HSE06-D3(BJ)": -0.93, "ωB97M-V": -0.99, "spread": "0.36 eV (40%)"}, "reaction_energy_with_the_by_product_in_the_gas_eV": {"r²SCAN+rVV10": -0.33, "rev-vdW-DF2": -0.21, "optB88-vdW": -0.4, "HSE06-D3(BJ)": -0.52, "ωB97M-V": -0.39, "spread": "0.31 eV (94%)"}, "the_same_with_the_product_settled_to_a_lower_form_which_the_rates_do_not_use_eV": {"r²SCAN+rVV10": -1.11, "rev-vdW-DF2": -0.92, "optB88-vdW": -1.14, "HSE06-D3(BJ)": -1.28, "ωB97M-V": -1.27, "spread": "0.36 eV (32%)"}, "desorption_barrier_of_the_by_product_eV": {"r²SCAN+rVV10": 0.65, "rev-vdW-DF2": 0.51, "optB88-vdW": 0.64, "HSE06-D3(BJ)": 0.53, "ωB97M-V": 0.73, "spread": "0.22 eV (34%)"}, "vibrations": "calculated", "log10_prefactor_per_second_at_250_C": 13.1, "notes_on_the_results": {"doubts": ["A neighbouring proton served, and at the path's end its group hasn't got the reacting group's own in return.", "On its path the molecule comes near its periodic image, so the values include that contact."]}}, "log10_rate_of_the_fastest_reaction_per_site_per_second": {"r²SCAN+rVV10": [3.3, 1.8, 0.5], "rev-vdW-DF2": [0.6, -0.8, -1.7], "optB88-vdW": [3.8, 2.1, 0.8], "HSE06-D3(BJ)": [3.8, 2.1, 0.7], "ωB97M-V": [3.9, 2.6, 1.1], "spread": [3.3, 3.4, 2.8]}, "other_reactions": [{"equation": "Hf(NMe₂)₄ → HfC₈H₂₄N₄*, with new covalent bonds, with further changes of bonds", "doubts": ["Some of these results are doubtful; see the notes after them."], "r²SCAN+rVV10": {"top_eV": 0.07, "reaction_energy_eV": -2.14}, "notes_on_the_results": {"doubts": ["Bonds other than its own changed too, and the energies include that.", "Its reaction energy is that of a lower form of the product, to which no way was calculated."]}}], "notes_on_the_results": {"doubts": ["The bound molecule has a bond far longer than in the gas (Hf–N, by 20%), so it's only loosely called whole."]}}}, "inhibitor_on_the_clean_surfaces": {"W(110)": {"cell": "1.13 nm², 64 atoms before the gas, 3×3 k-points and 570 eV", "whole_molecule": {"held_by": "8 bonds between its C and the face's W and 1 bond between its N and the face's W", "shortest_distances_Å": {"its C to the face's W": 2.15, "its N to the face's W": 2.28}, "its_most_stretched_bond": "C–C, by 7%", "bader_charge_of_the_bound_molecule_e": -1.3, "binding_energy_eV": {"r²SCAN+rVV10": -3.54, "rev-vdW-DF2": -3.06, "optB88-vdW": -2.78, "spread": "0.76 eV (21%)"}, "vibrations": "calculated", "desorption": {"log10_prefactor_per_second_at_250_C": 19.6, "log10_rate_constant_per_second": {"r²SCAN+rVV10": [-22.7, -14.6, -9.1], "rev-vdW-DF2": [-17.0, -10.0, -5.3], "optB88-vdW": [-13.7, -7.3, -3.0], "spread": [9.0, 7.3, 6.1]}}}, "fastest_reaction_by_r²SCAN+rVV10_at_250_C": {"equation": "FC₆H₄NH₂ → C₆H₅FN* + H*, by N–H scission", "doubts": ["Some of these results are doubtful; see the notes after them."], "sort": "scission of its N–H bond", "lengths_at_its_top_Å": {"N–H, parting": 1.39}, "bader_charge_of_the_gas's_atoms_at_its_end_e": -2.0, "barrier_eV": {"r²SCAN+rVV10": 0.91, "rev-vdW-DF2": 0.89, "optB88-vdW": 0.92, "spread": "0.03 eV (3%)"}, "top_eV": {"r²SCAN+rVV10": -2.63, "rev-vdW-DF2": -2.17, "optB88-vdW": -1.86, "spread": "0.77 eV (29%)"}, "vibrations": "calculated", "log10_prefactor_per_second_at_250_C": 13.5, "notes_on_the_results": {"doubts": ["By r²SCAN+rVV10 at 250 °C its H could return within a second, so its rate holds only if that H is carried off."]}}, "log10_rate_of_the_fastest_reaction_per_site_per_second": {"r²SCAN+rVV10": [4.6, 5.3, 5.3], "rev-vdW-DF2": [4.7, 5.3, 5.3], "optB88-vdW": [4.5, 5.3, 5.3], "spread": [0.2, 0.0, 0.0]}, "other_reactions": [{"equation": "FC₆H₄NH₂ → C₆H₅FN* + H*, by C–H scission", "r²SCAN+rVV10": {"top_eV": -2.6}}]}, "Si₃N₄": {"cell": "1.16 nm², 105 atoms before the gas, 1×1 k-points and 570 eV", "whole_molecule": {"held_by": "2 hydrogen bonds between its H and the face's N", "shortest_distances_Å": {"its H to the face's N": 2.08}, "bader_charge_of_the_bound_molecule_e": -0.03, "binding_energy_eV": {"r²SCAN+rVV10": -0.89, "rev-vdW-DF2": -0.84, "optB88-vdW": -1.01, "HSE06-D3(BJ)": -0.99, "ωB97M-V": -0.91, "spread": "0.17 eV (19%)"}, "vibrations": "calculated", "desorption": {"log10_prefactor_per_second_at_250_C": 17.6, "log10_rate_constant_per_second": {"r²SCAN+rVV10": [8.2, 10.0, 11.2], "rev-vdW-DF2": [8.9, 10.5, 11.7], "optB88-vdW": [6.8, 8.9, 10.3], "HSE06-D3(BJ)": [7.0, 9.1, 10.4], "ωB97M-V": [8.0, 9.9, 11.1], "spread": [2.1, 1.6, 1.4]}}}, "fastest_reaction_by_r²SCAN+rVV10_at_250_C": {"equation": "FC₆H₄NH₂ → C₆H₅FN* + H*, by N–H scission, opening one of the face's Si–N bonds", "doubts": ["Some of these results are doubtful; see the notes after them."], "sort": "scission of its N–H bond", "lengths_at_its_top_Å": {"N–H, parting": 1.36, "N–Si, parting": 1.89, "H–N, forming": 1.26, "N–Si, forming": 2.04}, "bader_charge_of_the_gas's_atoms_at_its_end_e": -0.46, "barrier_eV": {"r²SCAN+rVV10": 1.56, "rev-vdW-DF2": 1.53, "optB88-vdW": 1.59, "HSE06-D3(BJ)": 1.58, "ωB97M-V": 1.68, "spread": "0.15 eV (10%)"}, "top_eV": {"r²SCAN+rVV10": 0.67, "rev-vdW-DF2": 0.69, "optB88-vdW": 0.59, "HSE06-D3(BJ)": 0.59, "ωB97M-V": 0.77, "spread": "0.18 eV (27%)"}, "vibrations": "calculated", "log10_prefactor_per_second_at_250_C": 12.1, "notes_on_the_results": {"doubts": ["Another proposed path, which might be lower, came to nothing in DFT."]}}, "log10_rate_of_the_fastest_reaction_per_site_per_second": {"r²SCAN+rVV10": [-8.0, -6.9, -7.7], "rev-vdW-DF2": [-8.3, -7.7, -7.8], "optB88-vdW": [-7.1, -6.2, -6.8], "HSE06-D3(BJ)": [-7.1, -6.1, -7.0], "ωB97M-V": [-9.2, -7.6, -7.6], "spread": [2.1, 1.6, 1.0]}, "other_reactions": [{"equation": "NH₂* + FC₆H₄NH₂ → C₆H₅FN* + NH₃", "r²SCAN+rVV10": {"top_eV": 0.93, "reaction_energy_with_the_by_product_in_the_gas_eV": -0.26}}]}}, "inhibitor_layers": {"W(110)": {"form": "a layer of C₆H₅NF from FC₆H₄NH₂, held by N–W and C–W bonds (FC₆H₄NH₂ → C₆H₅NF* + ½ H₂)", "molecules_in_the_cell": 4, "molecules_per_nm2": 2.7, "height_Å": 3.5, "bonds_to_the_face": {"N–W": {"for_each_molecule": 1.8, "mean_Å": 2.19}, "C–W": {"for_each_molecule": 7.8, "mean_Å": 2.4}}, "share_of_the_face_hidden_from_above": 0.96, "widest_opening_from_above_Å": 1.0, "widest_opening_with_one_missing_Å": 4.8, "energy_of_adding_the_first_eV": {"r²SCAN+rVV10": -2.98, "rev-vdW-DF2": -2.66, "optB88-vdW": -2.44, "spread": "0.54 eV (18%)"}}, "Si₃N₄": {"no_layer": "No layer was built, since by r²SCAN+rVV10 the whole molecule leaves within a second even at 100 °C, and no reaction that was found would leave a lasting product within an hour at 1 kPa and up to 400 °C."}}, "precursor_on_a_full_layer": {"W(110)": {"cell": "1.48 nm², with 136 atoms in the slab and its layer, 2×2 k-points and a cutoff of 570 eV", "not_searched": ["No further reaction was searched, since in the learned potential the precursor reacts freely with the face itself."], "whole_molecule": {"held_by": "no bond or hydrogen bond, going by distances", "shortest_distances_Å": {"its H to an inhibitor's H": 2.03}, "height_of_its_Hf_above_the_undisturbed_layer's_highest_heavy_atom_Å": 2.2, "bader_charge_of_the_bound_molecule_e": 0.04, "binding_energy_eV": {"r²SCAN+rVV10": -1.02, "rev-vdW-DF2": -0.85, "optB88-vdW": -1.19, "spread": "0.34 eV (33%)"}, "vibrations": "estimated", "desorption": {"log10_prefactor_per_second_at_250_C": 19.1, "log10_rate_constant_per_second": {"r²SCAN+rVV10": [8.3, 10.4, 11.7], "rev-vdW-DF2": [10.3, 12.0, "at once"], "optB88-vdW": [6.2, 8.7, 10.4], "spread": [4.1, 3.3, null]}}}, "fastest_reaction_by_r²SCAN+rVV10_at_250_C": {"equation": "Hf(NMe₂)₄ → C₈H₂₃HfN₄* + H*, by C–H scission, where the product has changes beyond this equation (1 of the inhibitors' C–F bonds parted and 1 Hf–F bond formed with an inhibitor's F)", "doubts": ["Some of these results are doubtful; see the notes after them."], "sort": "scission of one of its C–H bonds", "lengths_at_its_top_Å": {"C–H, parting": 1.49}, "barrier_eV": "Its top lies below the bound state that is given.", "reaction_energy_eV": {"r²SCAN+rVV10": -3.02, "rev-vdW-DF2": -2.67, "optB88-vdW": -2.9, "spread": "0.35 eV (12%)"}, "vibrations": "estimated", "notes_on_the_results": {"doubts": ["Its product is a neutral HfC₈H₂₃N₄F with no bond to the face or the layer, which could desorb. That wasn't calculated, so its rate isn't that of anything's staying, and leaves out any escape before that product falls back.", "Other bonds changed too, or an inhibitor was pushed up, and the energies include that."]}}, "log10_rate_of_the_fastest_reaction_per_site_per_second": {"r²SCAN+rVV10": [4.1, 4.1, 4.0], "rev-vdW-DF2": [4.1, 4.1, 4.0], "optB88-vdW": [4.1, 4.1, 4.0], "spread": [0.0, 0.0, 0.0]}}}, "precursor_on_a_layer_with_one_molecule_missing": {"W(110)": {"cell": "1.48 nm², with 123 atoms in the slab and its layer, 2×2 k-points and a cutoff of 570 eV", "not_searched": ["No further reaction was searched, since in the learned potential the precursor reacts freely with the face itself."], "whole_molecule": {"held_by": "bonding of its Hf to an inhibitor's N", "shortest_distances_Å": {"its Hf to an inhibitor's N": 2.6}, "height_of_its_Hf_above_the_undisturbed_layer's_highest_heavy_atom_Å": 1.5, "bader_charge_of_the_bound_molecule_e": 0.07, "binding_energy_eV": {"r²SCAN+rVV10": -1.17, "rev-vdW-DF2": -0.88, "optB88-vdW": -1.2, "spread": "0.32 eV (27%)"}, "vibrations": "estimated", "desorption": {"log10_prefactor_per_second_at_250_C": 21.7, "log10_rate_constant_per_second": {"r²SCAN+rVV10": [7.6, 10.3, 12.1], "rev-vdW-DF2": [11.1, "at once", "at once"], "optB88-vdW": [7.3, 10.1, 11.9], "spread": [3.8, null, null]}}}, "fastest_reaction_by_r²SCAN+rVV10_at_250_C": {"equation": "Hf(NMe₂)₄ → C₈H₂₃HfN₄* + H*, by C–H scission", "doubts": ["Some of these results are doubtful; see the notes after them."], "sort": "scission of one of its C–H bonds", "lengths_at_its_top_Å": {"C–H, parting": 1.42}, "barrier_eV": {"r²SCAN+rVV10": 0.07, "rev-vdW-DF2": 0.23, "optB88-vdW": 0.42, "spread": "0.35 eV"}, "top_eV": {"r²SCAN+rVV10": -1.11, "rev-vdW-DF2": -0.65, "optB88-vdW": -0.78, "spread": "0.46 eV (41%)"}, "reaction_energy_eV": {"r²SCAN+rVV10": -2.03, "rev-vdW-DF2": -1.51, "optB88-vdW": -1.65, "spread": "0.52 eV (26%)"}, "vibrations": "estimated", "log10_prefactor_per_second_at_250_C": 10.9, "notes_on_the_results": {"doubts": ["By r²SCAN+rVV10 at 250 °C its H could return within a second, so its rate holds only if that H is carried off."]}}, "log10_rate_of_the_fastest_reaction_per_site_per_second": {"r²SCAN+rVV10": [4.1, 3.9, 2.5], "rev-vdW-DF2": [1.5, -0.1, -1.2], "optB88-vdW": [2.9, 1.1, -0.2], "spread": [2.6, 4.0, 3.7]}}}, "comparison": {"about": "These are calculated steps on ideal slabs, and no forecast of whether or where a film grows, even where the methods agree. A rule that we built on such steps called 22 of 50 published cases of selective deposition rightly (44%), where always saying “no selectivity” gets 25. What follows comes from the same states as the rates above. The precursor's uptake is how often an empty site gains it for at least a second. Where the bound molecule stays that long, every collision is assumed to count, less any that a calculated saddle before that state turns back. Otherwise it's the collisions times the chance of its likeliest reaction that leaves its central atom there. It has a range where a product can fall back or carry that atom off, or where the whole molecule, if it ignored its neighbours, would fill most sites but leaves within a second, as the further step that uses that state up takes a second or no time. Where r²SCAN+rVV10 has a by-product leave within that second, its calculated exit is the further step, and gives no range. By our own criterion the inhibitor stays where a lone molecule takes the layer's form within 100 s at 100 Pa, and then can't return to the gas within a second. A form that loses an H to a metal, or an acidic one to a bare metallic nitride's N or a metal's adsorbed O (whose hop to the metal is assumed), stays instead unless it's over 0.2 eV uphill in free energy, with that H adsorbed or gone as H₂ at 0.1 Pa, and always where we lack the H's energy. The layer is then taken to be complete, unless heat removes one of its molecules, or takes one over the top of a scission on a metal (other than a β hydrogen's), within a second, which may only thin it, and the precursor then has no rate. Nor has it where a form that wouldn't last crosses such a top, or loses one of two fragments other than H, sooner than it returns to the gas. Otherwise, where no form stays the surface is taken to be clean, though a few molecules may still break there, and where only another form does, whose layer wasn't calculated, the precursor has no rate. A layer is full by our own cut-off on what a further molecule gains, and a missing molecule's site is as it was before the inhibitor came. Further bonds, cross-links and reactions of a molecule's leftover ligands are left out, and only a few sorts of loss were searched. A form that has given off a by-product is assumed not to return, though on a hydroxylated oxide it might, by taking a neighbouring OH's proton.", "the_inhibitor's_fate": {"W(110)": {"note": "These leave out its decomposition, which has no calculated rate.", "r²SCAN+rVV10": ["stays unless it decomposes", "stays unless it decomposes", "stays unless it decomposes"], "rev-vdW-DF2": ["stays unless it decomposes", "stays unless it decomposes", "stays unless it decomposes"], "optB88-vdW": ["stays unless it decomposes", "stays unless it decomposes", "stays unless it decomposes"]}, "Si₃N₄": {"r²SCAN+rVV10": ["reacts too slowly to stay", "reacts too slowly to stay", "reacts too slowly to stay"], "rev-vdW-DF2": ["reacts too slowly to stay", "reacts too slowly to stay", "reacts too slowly to stay"], "optB88-vdW": ["reacts too slowly to stay", "reacts too slowly to stay", "reacts too slowly to stay"], "HSE06-D3(BJ)": ["reacts too slowly to stay", "reacts too slowly to stay", "reacts too slowly to stay"], "ωB97M-V": ["reacts too slowly to stay", "reacts too slowly to stay", "reacts too slowly to stay"]}}, "log10_of_the_precursor's_uptake_on_W(110)_over_that_on_Si₃N₄": {"without the inhibitor": {"r²SCAN+rVV10": [0.8, 2.3, 3.5], "rev-vdW-DF2": [3.5, 4.9, 5.8], "optB88-vdW": [0.3, 1.9, 3.3], "spread": [3.2, 3.0, 2.5]}}, "at_250_C": {"the inhibitor": "By r²SCAN+rVV10, on W(110) the inhibitor stays unless it decomposes, and on Si₃N₄ it reacts too slowly to stay. On W(110) no rate is given for the layer's loss by heat or H₂O.", "without the inhibitor": "By r²SCAN+rVV10, on W(110) the precursor binds by 4.0 eV and stays, and is assumed to be taken up at every collision, which is an upper limit, as any barrier on its way in is left out. On Si₃N₄ the precursor is taken up by reacting (N–H* + Hf(NMe₂)₄ → N–Hf(NMe₂)₃* + HNMe₂), at about 10^2 s⁻¹. Its calculated uptake is at least tenfold faster on W(110) by all 3 methods. It's over 1 s⁻¹ on both by r²SCAN+rVV10 and optB88-vdW."}}, "run_times": {"about": "Measured hours of all the calculations that this pair draws on, most of which other records share. A card is a GPU.", "programs": ["dft", "dft", "PET-MAD-S 1.6.0", "dft-python", "simple-dftd3 1.7"], "r²SCAN+rVV10": {"core_hours": 1256.27}, "rev-vdW-DF2": {"core_hours": 127.5}, "optB88-vdW": {"core_hours": 127.16}, "HSE06-D3(BJ)": {"core_hours": 11.06, "card_hours": 0.05}, "ωB97M-V": {"core_hours": 56.59, "card_hours": 0.1}, "searches, and other runs": {"core_hours": 304.58, "card_hours": 0.19}}}